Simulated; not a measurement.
{"formula": "Ca3P3N7", "space_group": "P2/c", "property": "relaxed structure and formation energy", "method": {"name": "r²SCAN", "program": "dft", "known_error": "On compounds other than oxides and halides in our tests, it missed measured formation enthalpies by 0.06 eV per atom and volumes by 1.6% on average. Its competing phases and elements may have used any of our builds. Put on one zero, their energies agreed within 0.13 meV per atom in nine of ten, but about one magnetic run in fifty ended in another state."}, "notes": ["A learned potential took the relaxation's first steps, and DFT finished it. No distortion of lower symmetry was looked for, except any that an order of spins or orbitals brings, so the crystal may be unstable against one.", "The hull is built from a list of measured and predicted phases of these elements, in the same method. Most of those were relaxed by a learned potential and then loosely by DFT, which in a few left the potential's cell as it was.", "A label such as Ca1 counts that element's sites, in the structure's order.", "The formation energy is relative to fcc Ca, black P (measured enthalpies usually start from red P or else from white P, which lies higher) and N₂ molecules.", "Our list of phases has no other structure of this formula, so none was compared.", "The gap in r²SCAN is typically 20 to 30% too narrow, by our tests."], "structure": {"cell": {"a": 6.635, "b": 7.141, "c": 7.005, "beta": 104.67}, "sites": [["Ca", "2e", 0, 0.0276, 0.25], ["Ca", "4g", 0.2328, 0.4011, 0.935], ["P", "2f", 0.5, 0.1419, 0.25], ["P", "4g", 0.3197, 0.2102, 0.5754], ["N", "2f", 0.5, 0.6954, 0.25], ["N", "4g", 0.0969, 0.2886, 0.5728], ["N", "4g", 0.3192, 0.0196, 0.0976], ["N", "4g", 0.3791, 0.2805, 0.3684]], "relaxed_in": "r²SCAN", "before_relaxation": {"source": "a guess, made by putting other elements into another crystal's structure, and relaxing or resizing it with learned potentials", "space_group": "P2/c", "cell": {"a": 6.638, "b": 7.177, "c": 6.998, "beta": 104.7}, "sites": [["Ca", "2e", 0, 0.046, 0.25], ["Ca", "4g", 0.2316, 0.4007, 0.9349], ["P", "2f", 0.5, 0.1393, 0.25], ["P", "4g", 0.32, 0.2112, 0.5755], ["N", "2f", 0.5, 0.6941, 0.25], ["N", "4g", 0.0969, 0.2908, 0.5694], ["N", "4g", 0.3186, 0.0175, 0.099], ["N", "4g", 0.3795, 0.2779, 0.3678]]}}, "values": {"formation_energy_eV_per_atom": -1.16, "energy_above_hull_meV_per_atom": 16, "cohesive_energy_eV_per_atom": 5.0, "band_gap_eV": 3.67, "gap_is_direct": false, "least_direct_gap_eV": 3.85, "density_g_per_cm3": 3.22, "volume_Å3_per_atom": 12.35, "magnetic_order": "none", "dimensions_of_bonding": 3, "is_polar": false, "nearest_neighbours_Å": {"P–N": 1.58, "Ca–N": 2.32}, "neighbours": {"Ca1": "10 N at 2.60 to 3.04 Å and 2 P at 2.99 Å [2 more P at 3.19 Å]", "Ca2": "8 N at 2.32 to 3.07 Å [1 more N at 3.23 Å]", "P1": "4 N (2 at 1.63 and 2 at 1.64 Å)", "P2": "4 N at 1.58 to 1.67 Å and 3 Ca (1 at 2.95, 1 at 2.99 and 1 at 3.05 Å)", "N1": "2 P at 1.62 Å (131° apart) and 2 Ca at 2.54 Å", "N2": "1 P at 1.58 Å and 5 Ca at 2.32 to 2.87 Å", "N3": "2 P at 1.64 and 1.65 Å (125° apart) and 3 Ca (1 at 2.60, 1 at 2.81 and 1 at 2.95 Å)", "N4": "2 P at 1.63 and 1.67 Å (121° apart) and 4 Ca at 2.56 to 3.07 Å"}, "shortest_distances_of_other_pairs_Å": {"Ca–Ca": 3.49}, "lowest_mixture_of_other_formulas": [{"formula": "CaP2N4", "space_group": "Ama2", "share_of_atoms": 0.538, "formation_energy_eV_per_atom": -1.043, "structure_is_from": "our own calculations"}, {"formula": "Ca2PN3", "space_group": "Cmce", "share_of_atoms": 0.462, "formation_energy_eV_per_atom": -1.33, "structure_is_from": "the Materials Project"}], "energy_above_that_mixture_meV_per_atom": 16}, "notes_on_the_results": {"notes": ["Through its 10 N, Ca1 shares faces with 6 Ca and 2 P, edges with 2 Ca and 4 P, and corners with 6 Ca and 2 P. Through its 8 N, Ca2 shares faces with 2 Ca and 1 P, edges with 7 Ca and 3 P, and corners with 4 Ca and 4 P. Through its 4 N, P1 shares faces with 2 Ca, edges with 2 Ca, and corners with 4 Ca and 4 P (P–N–P 121 to 125°). Through its 4 N, P2 shares a face with 1 Ca, edges with 4 Ca, and corners with 3 Ca and 3 P (P–N–P 121 to 131°).", "No moments survive from a start with parallel spins.", "The band gap is indirect, from a point near k = (0.06, 0.46, −0.46) to the zone-boundary point k = (0.5, 0.5, 0). The least direct gap lies at a point near k = (0.08, 0, −0.51). Here k is in the reciprocal axes of the conventional cell."]}, "run_times": {"relaxation_and_ground_state": ["The learned potential PET-MAD, first guess at the structure, which DFT may not use (26 atoms): 13 s on 4 vCPUs (AMD EPYC).", "r²SCAN single point, 2 runs (26 atoms): 9 s (36 k-points, spin-polarised) and 10 s (126 k-points) on 16 vCPUs (AMD EPYC).", "r²SCAN relaxation (26 atoms, 36 k-points, 8 steps): 13 s on 16 vCPUs (AMD EPYC).", "r²SCAN single point with band energies, 2 runs (26 atoms, 36 k-points): 12 s (bands at 40 k-points) and 13 s (bands at 76 k-points) on 16 vCPUs (AMD EPYC).", "r²SCAN single point with band energies (26 atoms, 36 k-points, bands at 10 k-points): 15 s on 4 vCPUs (AMD EPYC).", "Together these used 17 vCPU-minutes."]}}